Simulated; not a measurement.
{"film": "amorphous In–Zn oxide (In:Zn = 1:2)", "defect": "one H in an oxygen vacancy", "method": "Plane-wave PAW DFT in VASP 6.6.1, with the potentials In_d, Ga_d_GW, Zn, O and H, at 450 eV, in a periodic amorphous cell of about 72 metal atoms, made self-consistent at the one k-point (¼, ¼, ¼). Each run begins with a rough one in PBEsol, which in a charged cell gives a BRMIX warning, as it starts from neutral atoms. Every run is a single point at a structure that r²SCAN relaxed in our DFT code, in a cell that a learned potential had quenched. A defect's structure is a minimum from a search about one site. It needn't be the lowest there, nor its charge the stable one. The cell has one defect for about 100 O, and a uniform background cancels any charge. Its O are matched to the perfect film's by the least movement, which also names any vacant site, and a distance from the defect is from the nearest of that site and its H. r²SCAN and LAK are meta-GGAs, and HSE06 is a screened hybrid. A quadrupole coupling, as NMR sees it, is C_Q = eQV_zz/h, where V_zz is the largest principal value in size of the electric field gradient at the nucleus, with the atoms at rest and no spin. η is that tensor's asymmetry, from 0 to 1, and near 1 the sign of C_Q means little. Q is 2.85783 for ²H, −25.58 for ¹⁷O, 772 for ¹¹⁵In, 107 for ⁷¹Ga and 122 for ⁶⁷Zn, in mb (Pyykkö, Mol. Phys. 116, 1328, 2018), the last good to 8%. The cores are frozen, so their polarisation is left out. The atoms described are any H, any hydroxyl's O, the nearest metal to any H on metal and, where electrons are trapped, the nearby metal or pair of metals whose spheres gain most s electrons in r²SCAN. Beside an H, those must also match the metals that hold the electrons in our DFT code. If that leaves no O or no metal, the most changed one is added, which is that within 4 Å whose 1s level the defect moves most, up or down. In, Ga and Zn count as bonded to O within 2.65, 2.35 and 2.5 Å, and to H within 2.45, 2.2 and 2.25, and H to O within 1.3.", "film's_making": "The film is modelled by 7 cubic, periodic and stoichiometric cells of 156 atoms, with no surface and no hydrogen of their own. A learned potential cooled each from a melt, at 10 K/ps from 1,900 to 700 K, at no pressure. 1 more of this film's cells was dropped for beginning to crystallise. r²SCAN relaxed the cells to zero pressure, though a cube keeps a shear stress of about 1 GPa, and aged them: it put a vacancy (neutral, and +2) or a proton at each O, or a hydride beside each metal atom, relaxed, undid that and relaxed again, and kept any form that was over 0.04 eV lower with no O–O or metal–metal bond. A wider search can still find lower ones. A sputtered or ALD film isn't made so, and its structure may differ.", "known_errors": "Against PySCF's r²SCAN with all electrons in 11 small molecules, the gradients at In, Ga and Zn were on average 10 to 12% too small with the usual potentials, and 2 to 4% with semicore ones, which free the next s and p shells. With either they were about 4% too small at O, and 3% too large at H. In four cells of amorphous InGaZnO₄, semicore potentials raised In's by 10%, Ga's by 9% and Zn's by 4%. No value here is corrected for that. In five defects' cells with the usual potentials, a cutoff of 600 eV or four k-points moved an element's in r²SCAN by under 1% on average. No larger cell was tried, and no second code has repeated a film.", "lab_check": "Against seven measured couplings of Zn, Ga and O in crystalline oxides and hydroxides, r²SCAN's median miss was 20%, which misses our bar of 15%, LAK's 20% and HSE06's 18%. r²SCAN's were 20 to 26% too small at three Ga, 43% at the one Zn, and up to 17% too large at three O. With semicore potentials, which we tried afterwards, its median miss was 18%. We found none at In or H, or in a film.", "series": "Quadrupole couplings: single H atoms in oxygen vacancies in amorphous In–Zn oxide (In:Zn = 1:2)", "cell": {"name": "cell 2, site 96", "atoms_with_no_defect": "In24 Zn48 O84", "side_Å": 12.53, "film's_density_g/cm³": 6.17}, "charge": "+1", "hydrogen_is": "H on metal", "metals_about_the_vacant_site_in_the_perfect_film": "InZn2", "atoms_within_4_Å_of_the_defect_or_described_below,_by_their_numbers_in_this_cell,_xyz_in_Å": "the vacant site: 0.33 0.20 -0.08; H 155: 0.00 0.00 0.00; Zn 41: -0.87 1.30 0.81; In 18: -0.31 -0.26 -1.87; Zn 33: 0.68 -1.01 1.51; O 134: 2.47 0.06 1.10; O 140: -0.02 1.89 -1.95; O 139: -1.28 -1.78 1.34; O 85: 0.66 2.55 1.09; O 118: -1.12 -2.24 -1.40; O 124: -1.38 0.66 2.51; In 3: 1.35 3.10 -0.81; O 152: -2.49 2.02 -0.02; O 109: 1.79 -2.53 0.86; Zn 42: 3.61 0.51 -0.59; O 104: 0.99 -1.09 -3.22; O 92: -2.32 0.29 -2.67; In 10: 2.66 2.02 1.93; Zn 43: -3.25 -1.21 1.17; O 120: 0.51 -1.13 3.53; O 125: 3.41 2.44 -0.13; In 12: -1.20 -3.62 0.37; Zn 46: -2.94 -1.51 -1.96; In 15: -2.09 2.45 -2.21", "about_this_form": ["The perfect film here is a lower form of the cell, to which the search for this defect led."], "nuclei": [{"nucleus": "²H of atom 155", "is": "an H on metal", "neighbours_(and_how_many_O_each_metal_has)": "Zn at 1.76 Å (3 O), In at 1.92 Å (4 O), Zn at 1.94 Å (4 O); nearest O at 2.58 and 2.70 Å", "C_Q_MHz": {"r²SCAN": -0.042, "LAK": -0.043, "HSE06": -0.045}, "η": {"r²SCAN": 0.78, "LAK": 0.8, "HSE06": 0.76}}, {"nucleus": "¹⁷O of atom 134", "is": "the most changed O within 4 Å", "neighbours_(and_how_many_O_each_metal_has)": "Zn at 2.09 Å (4 O), In at 2.12 Å (5 O), Zn at 2.12 Å (4 O), In at 2.14 Å (6 O)", "from_the_defect_Å": 2.45, "in_the_perfect_film": "Zn at 2.03 Å (4 O), In at 2.06 Å (5 O), In at 2.11 Å (6 O), Zn at 2.19 Å (5 O)", "moved_from_there_Å": 0.24, "in_the_perfect_film_in_r²SCAN": {"C_Q_MHz": 3.25, "η": 0.89}, "C_Q_MHz": {"r²SCAN": 2.01, "LAK": 1.82, "HSE06": 2.13}, "η": {"r²SCAN": 0.81, "LAK": 0.89, "HSE06": 0.85}}, {"nucleus": "⁶⁷Zn of atom 41", "is": "the nearest metal to an H on metal", "neighbours": "O at 1.89, 1.96 and 1.99 Å; H at 1.76 Å; nearest metal Zn at 2.86 Å", "from_the_defect_Å": 1.76, "in_the_perfect_film": "O at 1.89, 1.92, 1.99 and 2.05 Å; nearest metal Zn at 2.87 Å", "moved_from_there_Å": 0.07, "in_the_perfect_film_in_r²SCAN": {"C_Q_MHz": 16.9, "η": 0.97}, "C_Q_MHz": {"r²SCAN": 17.8, "LAK": 17.7, "HSE06": 18.0}, "η": {"r²SCAN": 0.42, "LAK": 0.41, "HSE06": 0.43}}], "other_atoms_within_4_Å": {"columns": "the atom (and its neighbours), its distance from the defect in Å, C_Q in MHz in the perfect film in r²SCAN, the same here in r²SCAN, LAK and HSE06, and η here in r²SCAN", "rows": ["In 18 (4 O and 1 H, was 5 O) 1.92 -237 175 172 186 0.82", "Zn 33 (4 O and 1 H, was 5 O) 1.94 -16.7 -10.4 -10.6 -10.7 0.79", "O 140 (In4) 2.55 2.26 3.65 3.44 3.81 0.62", "O 139 (In2Zn2) 2.57 2.70 2.17 2.05 2.19 0.20", "O 85 (In3Zn) 2.65 3.34 2.75 2.60 2.89 0.33", "O 118 (In2Zn2) 2.87 3.35 -3.34 -3.16 -3.55 0.94", "O 124 (Zn3, was InZn3) 2.94 2.85 3.47 3.31 3.55 0.17", "In 3 (5 O) 3.16 271 309 305 323 0.47", "O 152 (InZn3) 3.21 -2.68 -2.49 -2.42 -2.52 0.17", "O 109 (InZn3) 3.22 -1.95 -1.89 -1.85 -1.88 0.25", "Zn 42 (4 O) 3.34 25.8 25.7 26.1 26.2 0.64", "O 104 (In2Zn, was In2Zn2) 3.46 -4.92 5.46 5.13 5.71 0.88", "O 92 (In2Zn2) 3.55 5.17 5.29 4.97 5.56 0.45", "In 10 (6 O) 3.58 121 130 128 137 0.41", "Zn 43 (4 O) 3.66 32.9 30.8 31.4 31.2 0.74", "O 120 (InZn3) 3.74 -1.54 -1.58 -1.47 -1.60 0.54", "O 125 (In2Zn2) 3.82 -3.06 -2.84 -2.75 -2.92 0.73", "In 12 (5 O) 3.83 -211 -194 -193 -204 0.77", "Zn 46 (4 O) 3.84 20.7 20.6 21.0 20.9 0.70", "In 15 (6 O) 3.90 -152 -119 -119 -127 0.74"]}, "run_times": ["r²SCAN ground state, with core levels and field gradients, in VASP, 2 runs (156 atoms): 588 to 752 s each on 16 vCPUs (AMD EPYC, Intel Xeon).", "LAK ground state, with core levels and field gradients, in VASP (156 atoms): 481 s on 16 vCPUs (AMD EPYC).", "HSE06 ground state, with core levels and field gradients, in VASP (156 atoms): 1,817 s on 16 vCPUs (AMD EPYC)."]}